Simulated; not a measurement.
{"formula": "Yb5Sn3", "space_group": "I4/mcm", "property": "orbital make-up of the electronic states", "method": {"name": "r²SCAN, with Löwdin's projections of the states", "program": "our DFT code", "known_error": "In our tests on 61 crystals, our DFT code and VASP agreed within 0.05 eV on a centre and 1 point on a share nine times in ten, but another choice of orbitals often changes a share by 10 to 60% of itself, and typically moves a centre by 0.1 eV, or by 0.3 for an early metal's d and 0.7 for a metal's p."}, "notes": ["Our DFT code projects the states on free atoms' orbitals, made orthogonal by Löwdin's method, and our own script averages over energy, so counts and shares are approximate.", "A shell's centre is the mean energy of the middle 80% of its filled states, over all its element's atoms, and its marks are the means around their 10% and 90% points. Its count includes its share of the bonds, so a formally empty shell has one too.", "Energies are from the Fermi level, and states are counted down to −12 eV, or −17 for Yb 5d, Sn 5s and Sn 5p. A shell may have gaps between its marks, so its centre is a mean and needn't be a level. Weight in a distant band can pull a mark far out, and the centre too.", "Densities of states are of both spins, and are converged to about 5%, except beside narrow peaks and in dips. Those at the Fermi level are averaged over about 0.1 eV, so beside a steep edge they take in its tail.", "The rest of the states lies in shells that aren't named, such as most elements' outer s, or in no orbital, as between the atoms. Most metals' empty p shells aren't projected on, so their neighbours' counts and shares take in part of that weight.", "The d shell of Yb is wide enough to take in part of the neighbours' states, so its weight in the filled states and at the Fermi level can be too high.", "These states are calculated without spin–orbit coupling, which would split Sn 5p and Yb 4f.", "The remaining notes are on the crystal's structure and ground state.", "r²SCAN binds trivalent Yb too weakly, by about 0.6 eV for each Yb atom beyond its usual error, and divalent YbCl₂ by 0.4, in our tests against measurement. It also puts Yb's filled 4f levels too high, which narrows the gap of a compound of divalent Yb or closes it."], "caution": "The crystal's structure or ground state is in some doubt; see the notes after the results.", "values": {"filled_shells": {"Yb 5d": {"electrons_per_atom": 1.6, "centre_eV": -2.54, "lower_mark_eV": -7.3, "upper_mark_eV": -0.4}, "Yb 4f": {"electrons_per_atom": 13.8, "centre_eV": -0.33, "lower_mark_eV": -0.5, "upper_mark_eV": -0.2}, "Sn 5s": {"electrons_per_atom": 1.2, "centre_eV": -7.34, "lower_mark_eV": -8.7, "upper_mark_eV": -5.2}, "Sn 5p": {"electrons_per_atom": 3.0, "centre_eV": -1.96, "lower_mark_eV": -3.8, "upper_mark_eV": -0.7}}, "states_at_the_fermi_level_per_eV_per_atom": 1.71, "mean_states_per_eV_per_atom_in_ranges_from_the_fermi_level": {"−1.5 to 0 eV": 6.35, "−0.3 to 0 eV": 11.56, "0 to 0.3 eV": 0.57, "0 to 1.5 eV": 0.74}, "shares_at_the_fermi_level_percent": {"Yb 4f": 86, "Yb 5d": 8, "Sn 5p": 4, "the rest": 1}, "states_at_the_fermi_level_per_eV_per_atom_of_its_element": {"Yb 5d": 0.23, "Yb 4f": 2.34, "Sn 5s": 0.006, "Sn 5p": 0.2}}, "structure": {"cell": {"a": 7.998, "c": 14.762}, "sites": [["Yb", "4c", 0, 0, 0], ["Yb", "16l", 0.1688, 0.6688, 0.148], ["Sn", "4a", 0, 0, 0.25], ["Sn", "8h", 0.3714, 0.8714, 0]], "relaxed_in": "r²SCAN", "starting_structure": "a calculated one from the Materials Project"}, "ground_state": {"method": "r²SCAN", "program": "our DFT code", "energy_above_hull_meV_per_atom": 11, "magnetic_order": "ferrimagnetic", "kind_of_order_is_decided_in_this_method": false}, "notes_on_the_results": {"notes": ["Within 1.5 eV of the Fermi level the density of states, per eV and atom and averaged over about 0.1 eV, is highest (23.83) at −0.35 eV. It stays above half of that from −0.53 to −0.18 eV. Within 1.5 eV of the Fermi level it is lowest (0.29) at +0.30 eV.", "The remaining notes are on the crystal's structure and ground state.", "One structure of this formula that might lie lower, Yb₅Sn₃ (from the Materials Project, space group P6_3/mcm, with 16 atoms in its primitive cell), went uncalculated, so the energy above the hull may be too low.", "The magnetic order is undecided, since the lowest states are too close to rank with confidence. DFT often gives a metal weak moments that the real one lacks, so this one's may not be real.", "Spin–orbit coupling takes the ground state's density of states at the Fermi level from 1.71 to 5.76 per eV per atom. So large a change may come from a sharp peak, and is then unreliable.", "Spin–orbit coupling takes the ground state's largest spin moment from 0.13 to 0.09 μB."]}, "run_times": {"this_property": ["Our DFT code, r²SCAN single point with density of states, 2 runs (16 atoms, 10×10×10 k-mesh for the density of states, spin-polarised): 3.9 min (5×5×5 k-mesh) and 7.8 min (8×8×8 k-mesh) on 16 vCPUs (AMD EPYC)."]}}